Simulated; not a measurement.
{"formula": "CuGa2AsS2", "space_group": "I-4m2", "property": "self-trapping of a carrier as a small polaron", "of": {"carrier": "hole"}, "method": {"name": "r²SCAN supercell at one k-point, searched from several distortions in PBEsol, with the carrier's self-interaction avoided by taking its energy from an orbital of the distorted, neutral cell and its forces from a run with a twentieth of it", "program": "VASP 6.6.1, with our DFT code for the permittivities", "known_error": "In 34 cases in oxides and halides, of which only three were free holes, it agreed with measurement on whether a carrier traps itself."}, "notes": ["A starting distortion around a single atom was calculated for Cu, S and As, and for no other element.", "The remaining notes are on the crystal's structure and ground state.", "r²SCAN puts Cu's and Ag's filled d levels too high, so such a compound's gap is typically 0.6 to 1.1 eV too narrow, and can close."], "values": {"trapping_energy_eV": 0.0}, "structure": {"cell": {"a": 3.841, "c": 16.24}, "sites": [["Cu", "2a", 0, 0, 0], ["Ga", "4e", 0, 0, 0.3393], ["As", "2c", 0, 0.5, 0.25], ["S", "4f", 0, 0.5, 0.5782]], "relaxed_in": "r²SCAN", "starting_structure": "a calculated one, made by putting other elements into a structure from the Materials Project or the Crystallography Open Database and relaxing it with the learned potential PET-OMat"}, "ground_state": {"method": "r²SCAN", "program": "our DFT code", "energy_above_hull_meV_per_atom": 39, "magnetic_order": "none"}, "notes_on_the_results": {"notes": ["The supercell has 54 atoms, and its images lie 11.5 Å apart. In that cell, at one mean-value k-point, away from Γ, VASP relaxed six starting distortions with PBEsol, in which none bound the hole, and then the likeliest of them with r²SCAN. In r²SCAN, at that k-point, the undistorted cell's highest filled orbital is 60% on Cu, 27% on S and 10% on As, counting only what lies within spheres about the atoms.", "No self-trapped hole was found. From the likeliest starting structure it spread too far to count as localised in both functionals, even when the forces that it exerts on the atoms were artificially increased. So the trapping energy is given as 0. A large polaron, wider than the cell, isn't ruled out."]}, "run_times": {"this_property": ["Our DFT code, r²SCAN single point (6 atoms, 72 k-points): 6 s on 4 vCPUs (AMD EPYC).", "Our DFT code, r²SCAN DFPT permittivity and Born charges with their ground state (6 atoms, 64 k-points): 2.8 min on 4 vCPUs (AMD EPYC).", "Our DFT code, r²SCAN DFPT Γ-point phonons with their ground state (6 atoms, 64 k-points): 12 min on 4 vCPUs (AMD EPYC)."]}}